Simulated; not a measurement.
{"formula": "NaCoNbS3", "space_group": "P2_1/m", "property": "relaxed structure and formation energy", "method": {"name": "r²SCAN", "program": "dft", "known_error": "On magnetic metals in our tests, it missed measured formation enthalpies by 0.08 eV per atom and volumes by 2% on average. Its competing phases and elements may have used any of our builds. Put on one zero, their energies agreed within 0.13 meV per atom in nine of ten, but about one magnetic run in fifty ended in another state."}, "notes": ["A learned potential took the relaxation's first steps, and DFT finished it. No distortion of lower symmetry was looked for, except any that an order of spins or orbitals brings, so the crystal may be unstable against one.", "The hull is built from a list of measured and predicted phases of these elements, in the same method. Most of those were relaxed by a learned potential and then loosely by DFT, which in a few left the potential's cell as it was.", "In our tests the cohesive energies of 22 transition metals missed by 0.4 eV per atom on average, and a compound carries its elements' errors in proportion.", "A label such as S1 counts that element's sites, in the structure's order.", "Our list of phases has no other structure of this formula, so none was compared.", "r²SCAN can give a metal moments that are too large, or that the real one lacks, and can choose the wrong order.", "r²SCAN puts the magnetic metals Cr, Fe and Co too low in energy beside many of their compounds, so this crystal's energy above the hull may be too high."], "caution": "Some of these results are doubtful; see the notes after them.", "values": {"formation_energy_eV_per_atom": -1.094, "energy_above_hull_meV_per_atom": 31, "cohesive_energy_eV_per_atom": 4.61, "band_gap_eV": 0.0, "states_at_fermi_level_per_eV_per_atom": 0.14, "unenhanced_sommerfeld_coefficient_mJ_per_K2_per_mol_of_atoms": 0.32, "density_g_per_cm3": 4.06, "volume_Å3_per_atom": 18.45, "magnetic_order": "antiferromagnetic", "kind_of_order_is_decided_in_this_method": false, "net_moment_μB_per_formula_unit": 0.0, "dimensions_of_bonding": 3, "is_polar": false, "nearest_neighbours_Å": {"Co–S": 2.23, "Nb–S": 2.42, "Na–S": 2.82}, "neighbours": {"Na": "8 S (6 at 2.82 to 2.97 and 2 at 3.57 to 3.62 Å), 2 Na at 3.49 Å and 3 Co (2 at 3.53 and 1 at 3.57 Å)", "Co": "4 S (1 at 2.23, 2 at 2.28 and 1 at 2.34 Å), 2 Co at 2.56 Å and 2 Nb at 2.71 Å [CoS₄ tetrahedron, angles 100 to 115°]", "Nb": "6 S at 2.42 to 2.62 Å and 2 Co at 2.71 Å [NbS₆ octahedron, angles 80 to 102°]", "S1": "1 Co at 2.23 Å, 2 Nb at 2.46 Å and 3 Na (2 at 2.94 and 1 at 3.57 Å)", "S2": "3 Nb (2 at 2.56 and 1 at 2.62 Å) and 2 Na at 2.82 Å", "S3": "3 Co (2 at 2.28 and 1 at 2.34 Å), 1 Nb at 2.42 Å and 2 Na at 2.97 Å"}, "shortest_distances_of_other_pairs_Å": {"Nb–Nb": 3.49, "Na–Nb": 3.79}, "lowest_mixture_of_other_formulas": [{"formula": "Na5Nb7S14", "space_group": "C2/c", "share_of_atoms": 0.619, "formation_energy_eV_per_atom": -1.431, "structure_is_by_analogy": true}, {"formula": "CoS", "space_group": "F-43m", "share_of_atoms": 0.191, "formation_energy_eV_per_atom": -0.51, "structure_is_from": "our own calculations"}, {"formula": "Na2Co2S3", "space_group": "C2/c", "share_of_atoms": 0.167, "formation_energy_eV_per_atom": -0.856, "structure_is_by_analogy": true}, {"formula": "Co", "share_of_atoms": 0.024}], "energy_above_that_mixture_meV_per_atom": 31}, "structure": {"cell": {"a": 7.528, "b": 3.493, "c": 8.966, "beta": 110.05}, "sites": [["Na", "2e", 0.2504, 0.25, 0.2753], ["Co", "2e", 0.0847, 0.25, 0.6042], ["Nb", "2e", 0.7007, 0.25, 0.1761], ["S", "2e", 0.0823, 0.25, 0.8517], ["S", "2e", 0.5597, 0.25, 0.8658], ["S", "2e", 0.7603, 0.25, 0.4595]], "relaxed_in": "r²SCAN", "before_relaxation": {"source": "a calculated one from the Alexandria database", "space_group": "P2_1/m", "cell": {"a": 7.749, "b": 3.476, "c": 8.904, "beta": 110.08}, "sites": [["Na", "2e", 0.2361, 0.25, 0.261], ["Co", "2e", 0.0856, 0.25, 0.6039], ["Nb", "2e", 0.6995, 0.25, 0.1743], ["S", "2e", 0.0879, 0.25, 0.8556], ["S", "2e", 0.5544, 0.25, 0.8605], ["S", "2e", 0.7732, 0.25, 0.4629]]}}, "notes_on_the_results": {"notes": ["The states at the Fermi level are averaged over about 0.1 eV. Its bands overlap so little that this average may be what gives it most of them, so they and the Sommerfeld coefficient are only rough.", "Through its 8 S, Na shares faces with 2 Na and 1 Nb, edges with 4 Na, 3 Co and 3 Nb, and corners with 6 Co and 6 Nb. Through its 4 S, Co shares edges with 3 Na, 2 Co and 2 Nb, and corners with 6 Na, 2 Co (Co–S–Co 100°) and 1 Nb. Through its 6 S, Nb shares a face with 1 Na, edges with 3 Na, 2 Co and 4 Nb, and corners with 6 Na and 1 Co.", "The formation energy is relative to bcc Na, ferromagnetic fcc Co (lower in r²SCAN than its usual form), bcc Nb and orthorhombic S₈.", "The magnetic order is undecided, since the lowest states are too close to rank with confidence.", "It has no gap, as the valence and conduction bands overlap, by at least 0.05 eV.", "Its bands, in r²SCAN, touch or overlap only slightly, and that functional can close a real gap."]}, "run_times": {"relaxation_and_ground_state": ["The learned potential PET-OMat, first guess at the structure, which DFT may not use (12 atoms): 12 s on 4 vCPUs (AMD EPYC).", "r²SCAN single point, 2 runs (12 atoms): 18 s (144 k-points, light settings) and 36 s (48 k-points, spin-polarised) on 4 vCPUs (Intel Xeon).", "r²SCAN single point, 21 runs (spin-polarised): from 7 s (12 atoms, 144 k-points, light settings) to 3.0 min (48 atoms, 144 k-points) on 16 vCPUs, summing to 13 min.", "r²SCAN relaxation, 3 runs (spin-polarised): from 38 s (12 atoms, 168 k-points, 8 steps) to 1.9 min (48 atoms, 48 k-points, 6 steps) on 16 vCPUs (Intel Xeon), summing to 4.4 min.", "r²SCAN single point, 3 runs (12 atoms, spin-polarised, light settings): from 27 s (140 k-points) to 29 s (144 k-points) on 16 vCPUs (Intel Xeon), summing to 85 s.", "r²SCAN single point with band energies, 2 runs (24 atoms, 288 k-points, spin-polarised): 73 s (bands at 19 k-points) and 83 s (bands at 167 k-points) on 16 vCPUs (Intel Xeon).", "Together these used 5.8 vCPU-hours."]}}